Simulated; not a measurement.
{"series": "dissociative adsorption, as the site's atoms change (reaction: Ge₂H₆(g) → Ge₂H₅* + H*; crystal: Si; face: (001)-2×1; cover of the other sites: H; site: the two atoms of one dimer)", "what_changes": "the site's atoms", "about": "These values are gathered from the members' own records, and the series may have further members that aren't given here. A pair of members is compared in the methods that have both. The methods disagree on it if two put it in opposite orders, each by more than any stated margin, and it's otherwise too close to tell if one is within that margin. Signs are counted likewise. A percentage is null where the mean size is within the margin. Agreement between methods doesn't show that they're right.", "quantities": [{"quantity": "the barrier from the lowest earlier minimum on the surface to the saddle, in eV", "methods_and_checks": [{"for": ["at the two atoms of one dimer (bare Ge and bare Ge)", "at the two atoms of one dimer (bare Si and bare Ge)"], "about": "Plane-wave PAW DFT on slabs in the DFT code, with no zero-point terms. A learned potential proposed the structures, r²SCAN+rVV10 converged them, and any other method is a single point on those. This sort of step missed our check against measurements. Against 3 measured activation energies of hydrides' and HCl's sticking on Si(001) and Ge(001), with zero-point terms added and the lowest of our mechanisms for each, r²SCAN+rVV10 was off by 0.33 eV on average (98% of their mean size), and too low in each. On the same structures the error was 0.26 eV (77%) in HSE06-D3(BJ), 0.21 eV (62%) in rev-vdW-DF2, 0.19 eV (57%) in RPBE. An apparent activation energy of sticking is only a rough measure of the saddle's energy from the gas. RPBE has no dispersion term, so can put a state that dispersion binds, as it does a large adsorbed molecule, far too high. The methods' agreement is therefore also counted without it."}, {"for": ["at the two atoms of one dimer (bare Si and bare Si)"], "about": "Plane-wave PAW DFT on slabs in the DFT code, with no zero-point terms. A learned potential proposed the structures, r²SCAN+rVV10 converged them, and any other method is a single point on those. This sort of step missed our check against measurements. Against 3 measured activation energies of hydrides' and HCl's sticking on Si(001) and Ge(001), with zero-point terms added and the lowest of our mechanisms for each, r²SCAN+rVV10 was off by 0.33 eV on average (98% of their mean size), and too low in each. On the same structures the error was 0.26 eV (77%) in HSE06-D3(BJ), 0.21 eV (62%) in rev-vdW-DF2, 0.19 eV (57%) in RPBE. An apparent activation energy of sticking is only a rough measure of the saddle's energy from the gas. RPBE has no dispersion term, so can put a state that dispersion binds, as it does a large adsorbed molecule, far too high. The methods' agreement is therefore also counted without it. A value “on a cluster” is a hybrid's on the slab, corrected to the named method on a cluster that is cut from it, and so isn't independent of that hybrid's."}], "members": [{"member": "at the two atoms of one dimer (bare Ge and bare Ge)", "r²SCAN+rVV10": 0.52, "HSE06-D3(BJ)": 0.58, "rev-vdW-DF2": 0.57, "RPBE": 0.37, "ωB97M-V": 0.73}, {"member": "at the two atoms of one dimer (bare Si and bare Ge)", "r²SCAN+rVV10": 0.29, "HSE06-D3(BJ)": 0.32, "rev-vdW-DF2": 0.32, "RPBE": 0.3, "ωB97M-V": 0.45}, {"member": "at the two atoms of one dimer (bare Si and bare Si)", "r²SCAN+rVV10": 0.23, "HSE06-D3(BJ)": 0.23, "rev-vdW-DF2": 0.24, "RPBE": 0.22, "ωB97M-V on a cluster": 0.35}], "agreement": {"margin": 0.03, "all methods but RPBE and ωB97M-V on a cluster": {"on_each_member's_sign": {"agree": 3, "disagree": 0}, "on_each_pair's_order": {"agree": 3, "disagree": 0}}, "all methods": {"on_each_member's_sign": {"agree": 3, "disagree": 0}, "on_each_pair's_order": {"agree": 3, "disagree": 0}}, "HSE06-D3(BJ) against r²SCAN+rVV10": {"on_each_member's_sign": {"agree": 3, "disagree": 0}, "on_each_pair's_order": {"agree": 3, "disagree": 0}, "mean_difference": 0.03, "mean_absolute_difference_as_percent_of_the_mean_size": 8.7, "mean_absolute_difference_in_changes_between_members_as_percent_of_their_mean_size": 20.7}, "rev-vdW-DF2 against r²SCAN+rVV10": {"on_each_member's_sign": {"agree": 3, "disagree": 0}, "on_each_pair's_order": {"agree": 3, "disagree": 0}, "mean_difference": 0.03, "mean_absolute_difference_as_percent_of_the_mean_size": 8.7, "mean_absolute_difference_in_changes_between_members_as_percent_of_their_mean_size": 13.8}, "ωB97M-V against r²SCAN+rVV10": {"on_each_member's_sign": {"agree": 2, "disagree": 0}, "on_each_pair's_order": {"agree": 1, "disagree": 0}, "mean_difference": 0.185, "mean_absolute_difference_as_percent_of_the_mean_size": 45.7, "mean_absolute_difference_in_changes_between_members_as_percent_of_their_mean_size": 21.7}, "RPBE against r²SCAN+rVV10": {"on_each_member's_sign": {"agree": 3, "disagree": 0}, "on_each_pair's_order": {"agree": 3, "disagree": 0}, "mean_difference": -0.05, "mean_absolute_difference_as_percent_of_the_mean_size": 16.3, "mean_absolute_difference_in_changes_between_members_as_percent_of_their_mean_size": 55.2}}}, {"quantity": "the largest rise on the whole way from the reactants to the products, any desorption included, in eV", "methods_and_checks": [{"for": ["at the two atoms of one dimer (bare Ge and bare Ge)", "at the two atoms of one dimer (bare Si and bare Ge)"], "about": "Plane-wave PAW DFT on slabs in the DFT code, with no zero-point terms. A learned potential proposed the structures, r²SCAN+rVV10 converged them, and any other method is a single point on those. This sort of step missed our check against measurements. Against 3 measured activation energies of hydrides' and HCl's sticking on Si(001) and Ge(001), with zero-point terms added and the lowest of our mechanisms for each, r²SCAN+rVV10 was off by 0.33 eV on average (98% of their mean size), and too low in each. On the same structures the error was 0.26 eV (77%) in HSE06-D3(BJ), 0.21 eV (62%) in rev-vdW-DF2, 0.19 eV (57%) in RPBE. An apparent activation energy of sticking is only a rough measure of the saddle's energy from the gas. RPBE has no dispersion term, so can put a state that dispersion binds, as it does a large adsorbed molecule, far too high. The methods' agreement is therefore also counted without it."}, {"for": ["at the two atoms of one dimer (bare Si and bare Si)"], "about": "Plane-wave PAW DFT on slabs in the DFT code, with no zero-point terms. A learned potential proposed the structures, r²SCAN+rVV10 converged them, and any other method is a single point on those. This sort of step missed our check against measurements. Against 3 measured activation energies of hydrides' and HCl's sticking on Si(001) and Ge(001), with zero-point terms added and the lowest of our mechanisms for each, r²SCAN+rVV10 was off by 0.33 eV on average (98% of their mean size), and too low in each. On the same structures the error was 0.26 eV (77%) in HSE06-D3(BJ), 0.21 eV (62%) in rev-vdW-DF2, 0.19 eV (57%) in RPBE. An apparent activation energy of sticking is only a rough measure of the saddle's energy from the gas. RPBE has no dispersion term, so can put a state that dispersion binds, as it does a large adsorbed molecule, far too high. The methods' agreement is therefore also counted without it. A value “on a cluster” is a hybrid's on the slab, corrected to the named method on a cluster that is cut from it, and so isn't independent of that hybrid's."}], "members": [{"member": "at the two atoms of one dimer (bare Ge and bare Ge)", "r²SCAN+rVV10": 0.52, "HSE06-D3(BJ)": 0.58, "rev-vdW-DF2": 0.57, "RPBE": 0.62, "ωB97M-V": 0.73}, {"member": "at the two atoms of one dimer (bare Si and bare Ge)", "r²SCAN+rVV10": 0.29, "HSE06-D3(BJ)": 0.32, "rev-vdW-DF2": 0.32, "RPBE": 0.37, "ωB97M-V": 0.45}, {"member": "at the two atoms of one dimer (bare Si and bare Si)", "r²SCAN+rVV10": 0.23, "HSE06-D3(BJ)": 0.23, "rev-vdW-DF2": 0.24, "RPBE": 0.32, "ωB97M-V on a cluster": 0.35}], "agreement": {"margin": 0.03, "all methods but RPBE and ωB97M-V on a cluster": {"on_each_member's_sign": {"agree": 3, "disagree": 0}, "on_each_pair's_order": {"agree": 3, "disagree": 0}}, "all methods": {"on_each_member's_sign": {"agree": 3, "disagree": 0}, "on_each_pair's_order": {"agree": 3, "disagree": 0}}, "HSE06-D3(BJ) against r²SCAN+rVV10": {"on_each_member's_sign": {"agree": 3, "disagree": 0}, "on_each_pair's_order": {"agree": 3, "disagree": 0}, "mean_difference": 0.03, "mean_absolute_difference_as_percent_of_the_mean_size": 8.7, "mean_absolute_difference_in_changes_between_members_as_percent_of_their_mean_size": 20.7}, "rev-vdW-DF2 against r²SCAN+rVV10": {"on_each_member's_sign": {"agree": 3, "disagree": 0}, "on_each_pair's_order": {"agree": 3, "disagree": 0}, "mean_difference": 0.03, "mean_absolute_difference_as_percent_of_the_mean_size": 8.7, "mean_absolute_difference_in_changes_between_members_as_percent_of_their_mean_size": 13.8}, "ωB97M-V against r²SCAN+rVV10": {"on_each_member's_sign": {"agree": 2, "disagree": 0}, "on_each_pair's_order": {"agree": 1, "disagree": 0}, "mean_difference": 0.185, "mean_absolute_difference_as_percent_of_the_mean_size": 45.7, "mean_absolute_difference_in_changes_between_members_as_percent_of_their_mean_size": 21.7}, "RPBE against r²SCAN+rVV10": {"on_each_member's_sign": {"agree": 3, "disagree": 0}, "on_each_pair's_order": {"agree": 3, "disagree": 0}, "mean_difference": 0.09, "mean_absolute_difference_as_percent_of_the_mean_size": 26.0, "mean_absolute_difference_in_changes_between_members_as_percent_of_their_mean_size": 6.9}}}, {"quantity": "the saddle's energy from the gas, in eV", "methods_and_checks": [{"for": ["at the two atoms of one dimer (bare Ge and bare Ge)", "at the two atoms of one dimer (bare Si and bare Ge)"], "about": "Plane-wave PAW DFT on slabs in the DFT code, with no zero-point terms. A learned potential proposed the structures, r²SCAN+rVV10 converged them, and any other method is a single point on those. This sort of step missed our check against measurements. Against 3 measured activation energies of hydrides' and HCl's sticking on Si(001) and Ge(001), with zero-point terms added and the lowest of our mechanisms for each, r²SCAN+rVV10 was off by 0.33 eV on average (98% of their mean size), and too low in each. On the same structures the error was 0.26 eV (77%) in HSE06-D3(BJ), 0.21 eV (62%) in rev-vdW-DF2, 0.19 eV (57%) in RPBE. An apparent activation energy of sticking is only a rough measure of the saddle's energy from the gas. RPBE has no dispersion term, so can put a state that dispersion binds, as it does a large adsorbed molecule, far too high. The methods' agreement is therefore also counted without it."}, {"for": ["at the two atoms of one dimer (bare Si and bare Si)"], "about": "Plane-wave PAW DFT on slabs in the DFT code, with no zero-point terms. A learned potential proposed the structures, r²SCAN+rVV10 converged them, and any other method is a single point on those. This sort of step missed our check against measurements. Against 3 measured activation energies of hydrides' and HCl's sticking on Si(001) and Ge(001), with zero-point terms added and the lowest of our mechanisms for each, r²SCAN+rVV10 was off by 0.33 eV on average (98% of their mean size), and too low in each. On the same structures the error was 0.26 eV (77%) in HSE06-D3(BJ), 0.21 eV (62%) in rev-vdW-DF2, 0.19 eV (57%) in RPBE. An apparent activation energy of sticking is only a rough measure of the saddle's energy from the gas. RPBE has no dispersion term, so can put a state that dispersion binds, as it does a large adsorbed molecule, far too high. The methods' agreement is therefore also counted without it. A value “on a cluster” is a hybrid's on the slab, corrected to the named method on a cluster that is cut from it, and so isn't independent of that hybrid's."}], "members": [{"member": "at the two atoms of one dimer (bare Ge and bare Ge)", "r²SCAN+rVV10": -0.01, "HSE06-D3(BJ)": -0.13, "rev-vdW-DF2": 0.07, "RPBE": 0.62, "ωB97M-V": 0.1}, {"member": "at the two atoms of one dimer (bare Si and bare Ge)", "r²SCAN+rVV10": -0.26, "HSE06-D3(BJ)": -0.39, "rev-vdW-DF2": -0.19, "RPBE": 0.37, "ωB97M-V": -0.2}, {"member": "at the two atoms of one dimer (bare Si and bare Si)", "r²SCAN+rVV10": -0.26, "HSE06-D3(BJ)": -0.44, "rev-vdW-DF2": -0.23, "RPBE": 0.32, "ωB97M-V on a cluster": -0.25}], "agreement": {"margin": 0.03, "all methods but RPBE and ωB97M-V on a cluster": {"on_each_member's_sign": {"agree": 2, "disagree": 1}, "on_each_pair's_order": {"agree": 2, "disagree": 0, "too_close_to_tell": 1}}, "all methods": {"on_each_member's_sign": {"agree": 0, "disagree": 3}, "on_each_pair's_order": {"agree": 2, "disagree": 0, "too_close_to_tell": 1}}, "HSE06-D3(BJ) against r²SCAN+rVV10": {"on_each_member's_sign": {"agree": 2, "disagree": 0, "too_close_to_tell": 1}, "on_each_pair's_order": {"agree": 2, "disagree": 0, "too_close_to_tell": 1}, "mean_difference": -0.143, "mean_absolute_difference_as_percent_of_the_mean_size": 81.1, "mean_absolute_difference_in_changes_between_members_as_percent_of_their_mean_size": 24.0}, "rev-vdW-DF2 against r²SCAN+rVV10": {"on_each_member's_sign": {"agree": 2, "disagree": 0, "too_close_to_tell": 1}, "on_each_pair's_order": {"agree": 2, "disagree": 0, "too_close_to_tell": 1}, "mean_difference": 0.06, "mean_absolute_difference_as_percent_of_the_mean_size": 34.0, "mean_absolute_difference_in_changes_between_members_as_percent_of_their_mean_size": 20.0}, "ωB97M-V against r²SCAN+rVV10": {"on_each_member's_sign": {"agree": 1, "disagree": 0, "too_close_to_tell": 1}, "on_each_pair's_order": {"agree": 1, "disagree": 0}, "mean_difference": 0.085, "mean_absolute_difference_as_percent_of_the_mean_size": 63.0, "mean_absolute_difference_in_changes_between_members_as_percent_of_their_mean_size": 20.0}, "RPBE against r²SCAN+rVV10": {"on_each_member's_sign": {"agree": 0, "disagree": 2, "too_close_to_tell": 1}, "on_each_pair's_order": {"agree": 2, "disagree": 0, "too_close_to_tell": 1}, "mean_difference": 0.613, "mean_absolute_difference_as_percent_of_the_mean_size": 347.2, "mean_absolute_difference_in_changes_between_members_as_percent_of_their_mean_size": 20.0}}}, {"quantity": "the adsorption energy, in eV", "methods_and_checks": [{"for": ["at the two atoms of one dimer (bare Ge and bare Ge)", "at the two atoms of one dimer (bare Si and bare Ge)"], "about": "Plane-wave PAW DFT on slabs in the DFT code, with no zero-point terms. A learned potential proposed the structures, r²SCAN+rVV10 converged them, and any other method is a single point on those. This sort of step missed our check against measurements. Against 3 measured activation energies of hydrides' and HCl's sticking on Si(001) and Ge(001), with zero-point terms added and the lowest of our mechanisms for each, r²SCAN+rVV10 was off by 0.33 eV on average (98% of their mean size), and too low in each. On the same structures the error was 0.26 eV (77%) in HSE06-D3(BJ), 0.21 eV (62%) in rev-vdW-DF2, 0.19 eV (57%) in RPBE. An apparent activation energy of sticking is only a rough measure of the saddle's energy from the gas. RPBE has no dispersion term, so can put a state that dispersion binds, as it does a large adsorbed molecule, far too high. The methods' agreement is therefore also counted without it."}, {"for": ["at the two atoms of one dimer (bare Si and bare Si)"], "about": "Plane-wave PAW DFT on slabs in the DFT code, with no zero-point terms. A learned potential proposed the structures, r²SCAN+rVV10 converged them, and any other method is a single point on those. This sort of step missed our check against measurements. Against 3 measured activation energies of hydrides' and HCl's sticking on Si(001) and Ge(001), with zero-point terms added and the lowest of our mechanisms for each, r²SCAN+rVV10 was off by 0.33 eV on average (98% of their mean size), and too low in each. On the same structures the error was 0.26 eV (77%) in HSE06-D3(BJ), 0.21 eV (62%) in rev-vdW-DF2, 0.19 eV (57%) in RPBE. An apparent activation energy of sticking is only a rough measure of the saddle's energy from the gas. RPBE has no dispersion term, so can put a state that dispersion binds, as it does a large adsorbed molecule, far too high. The methods' agreement is therefore also counted without it. A value “on a cluster” is a hybrid's on the slab, corrected to the named method on a cluster that is cut from it, and so isn't independent of that hybrid's."}], "members": [{"member": "at the two atoms of one dimer (bare Ge and bare Ge)", "r²SCAN+rVV10": -0.53, "HSE06-D3(BJ)": -0.72, "rev-vdW-DF2": -0.5, "RPBE": 0.25, "ωB97M-V": -0.63}, {"member": "at the two atoms of one dimer (bare Si and bare Ge)", "r²SCAN+rVV10": -0.55, "HSE06-D3(BJ)": -0.71, "rev-vdW-DF2": -0.5, "RPBE": 0.07, "ωB97M-V": -0.65}, {"member": "at the two atoms of one dimer (bare Si and bare Si)", "r²SCAN+rVV10": -0.49, "HSE06-D3(BJ)": -0.67, "rev-vdW-DF2": -0.47, "RPBE": 0.09, "ωB97M-V on a cluster": -0.6}], "agreement": {"margin": 0.03, "all methods but RPBE and ωB97M-V on a cluster": {"on_each_member's_sign": {"agree": 3, "disagree": 0}, "on_each_pair's_order": {"agree": 0, "disagree": 0, "too_close_to_tell": 3}}, "all methods": {"on_each_member's_sign": {"agree": 0, "disagree": 3}, "on_each_pair's_order": {"agree": 0, "disagree": 1, "too_close_to_tell": 2}}, "HSE06-D3(BJ) against r²SCAN+rVV10": {"on_each_member's_sign": {"agree": 3, "disagree": 0}, "on_each_pair's_order": {"agree": 2, "disagree": 0, "too_close_to_tell": 1}, "mean_difference": -0.177, "mean_absolute_difference_as_percent_of_the_mean_size": 33.8, "mean_absolute_difference_in_changes_between_members_as_percent_of_their_mean_size": 50.0}, "rev-vdW-DF2 against r²SCAN+rVV10": {"on_each_member's_sign": {"agree": 3, "disagree": 0}, "on_each_pair's_order": {"agree": 0, "disagree": 0, "too_close_to_tell": 3}, "mean_difference": 0.0333, "mean_absolute_difference_as_percent_of_the_mean_size": 6.4, "mean_absolute_difference_in_changes_between_members_as_percent_of_their_mean_size": 50.0}, "ωB97M-V against r²SCAN+rVV10": {"on_each_member's_sign": {"agree": 2, "disagree": 0}, "on_each_pair's_order": {"agree": 0, "disagree": 0, "too_close_to_tell": 1}, "mean_difference": -0.1, "mean_absolute_difference_as_percent_of_the_mean_size": 18.5, "mean_absolute_difference_in_changes_between_members_as_percent_of_their_mean_size": null}, "RPBE against r²SCAN+rVV10": {"on_each_member's_sign": {"agree": 0, "disagree": 3}, "on_each_pair's_order": {"agree": 0, "disagree": 1, "too_close_to_tell": 2}, "mean_difference": 0.66, "mean_absolute_difference_as_percent_of_the_mean_size": 126.1, "mean_absolute_difference_in_changes_between_members_as_percent_of_their_mean_size": 333.3}}}, {"quantity": "the reaction energy, in eV", "methods_and_checks": [{"for": ["at the two atoms of one dimer (bare Ge and bare Ge)", "at the two atoms of one dimer (bare Si and bare Ge)"], "about": "Plane-wave PAW DFT on slabs in the DFT code, with no zero-point terms. A learned potential proposed the structures, r²SCAN+rVV10 converged them, and any other method is a single point on those. This sort of step missed our check against measurements. Against 3 measured activation energies of hydrides' and HCl's sticking on Si(001) and Ge(001), with zero-point terms added and the lowest of our mechanisms for each, r²SCAN+rVV10 was off by 0.33 eV on average (98% of their mean size), and too low in each. On the same structures the error was 0.26 eV (77%) in HSE06-D3(BJ), 0.21 eV (62%) in rev-vdW-DF2, 0.19 eV (57%) in RPBE. An apparent activation energy of sticking is only a rough measure of the saddle's energy from the gas. RPBE has no dispersion term, so can put a state that dispersion binds, as it does a large adsorbed molecule, far too high. The methods' agreement is therefore also counted without it."}, {"for": ["at the two atoms of one dimer (bare Si and bare Si)"], "about": "Plane-wave PAW DFT on slabs in the DFT code, with no zero-point terms. A learned potential proposed the structures, r²SCAN+rVV10 converged them, and any other method is a single point on those. This sort of step missed our check against measurements. Against 3 measured activation energies of hydrides' and HCl's sticking on Si(001) and Ge(001), with zero-point terms added and the lowest of our mechanisms for each, r²SCAN+rVV10 was off by 0.33 eV on average (98% of their mean size), and too low in each. On the same structures the error was 0.26 eV (77%) in HSE06-D3(BJ), 0.21 eV (62%) in rev-vdW-DF2, 0.19 eV (57%) in RPBE. An apparent activation energy of sticking is only a rough measure of the saddle's energy from the gas. RPBE has no dispersion term, so can put a state that dispersion binds, as it does a large adsorbed molecule, far too high. The methods' agreement is therefore also counted without it. A value “on a cluster” is a hybrid's on the slab, corrected to the named method on a cluster that is cut from it, and so isn't independent of that hybrid's."}], "members": [{"member": "at the two atoms of one dimer (bare Ge and bare Ge)", "r²SCAN+rVV10": -2.12, "HSE06-D3(BJ)": -2.31, "rev-vdW-DF2": -1.81, "RPBE": -1.1, "ωB97M-V": -2.29}, {"member": "at the two atoms of one dimer (bare Si and bare Ge)", "r²SCAN+rVV10": -2.42, "HSE06-D3(BJ)": -2.6, "rev-vdW-DF2": -2.15, "RPBE": -1.45, "ωB97M-V": -2.6}, {"member": "at the two atoms of one dimer (bare Si and bare Si)", "r²SCAN+rVV10": -2.67, "HSE06-D3(BJ)": -2.84, "rev-vdW-DF2": -2.46, "RPBE": -1.8, "ωB97M-V on a cluster": -2.8}], "agreement": {"margin": 0.03, "all methods but RPBE and ωB97M-V on a cluster": {"on_each_member's_sign": {"agree": 3, "disagree": 0}, "on_each_pair's_order": {"agree": 3, "disagree": 0}}, "all methods": {"on_each_member's_sign": {"agree": 3, "disagree": 0}, "on_each_pair's_order": {"agree": 3, "disagree": 0}}, "HSE06-D3(BJ) against r²SCAN+rVV10": {"on_each_member's_sign": {"agree": 3, "disagree": 0}, "on_each_pair's_order": {"agree": 3, "disagree": 0}, "mean_difference": -0.18, "mean_absolute_difference_as_percent_of_the_mean_size": 7.5, "mean_absolute_difference_in_changes_between_members_as_percent_of_their_mean_size": 3.6}, "rev-vdW-DF2 against r²SCAN+rVV10": {"on_each_member's_sign": {"agree": 3, "disagree": 0}, "on_each_pair's_order": {"agree": 3, "disagree": 0}, "mean_difference": 0.263, "mean_absolute_difference_as_percent_of_the_mean_size": 11.0, "mean_absolute_difference_in_changes_between_members_as_percent_of_their_mean_size": 18.2}, "ωB97M-V against r²SCAN+rVV10": {"on_each_member's_sign": {"agree": 2, "disagree": 0}, "on_each_pair's_order": {"agree": 1, "disagree": 0}, "mean_difference": -0.175, "mean_absolute_difference_as_percent_of_the_mean_size": 7.7, "mean_absolute_difference_in_changes_between_members_as_percent_of_their_mean_size": 3.3}, "RPBE against r²SCAN+rVV10": {"on_each_member's_sign": {"agree": 3, "disagree": 0}, "on_each_pair's_order": {"agree": 3, "disagree": 0}, "mean_difference": 0.953, "mean_absolute_difference_as_percent_of_the_mean_size": 39.7, "mean_absolute_difference_in_changes_between_members_as_percent_of_their_mean_size": 27.3}}}]}